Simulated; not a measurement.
{"formula": "Li2BeSiSe4", "space_group": "I-4", "property": "spin–orbit splittings at the band edges", "method": {"name": "r²SCAN with spin–orbit coupling", "program": "dft", "known_error": "In our tests on 11 semiconductors with no atom heavier than tellurium, r²SCAN's split-off energies were typically 5% under the measured ones (in Carrier and Wei, arXiv:cond-mat/0403409), while its gaps are usually too narrow, and its spin splittings have had only one test against measurement (Sakano et al., arXiv:1205.3005)."}, "notes": ["The bands, and so the gap, were made self-consistent with spin–orbit coupling, with no atom moved.", "Coordinates of k are in the reciprocal axes of the conventional cell.", "The remaining notes are on the crystal's structure and ground state.", "The gap in r²SCAN is typically 20 to 30% too narrow, by our tests."], "structure": {"cell": {"a": 5.799, "c": 10.02}, "sites": [["Li", "2a", 0, 0, 0], ["Li", "2c", 0, 0.5, 0.25], ["Be", "2b", 0, 0, 0.5], ["Si", "2d", 0, 0.5, 0.75], ["Se", "8g", 0.2079, 0.2505, 0.6211]], "relaxed_in": "r²SCAN", "starting_structure": "a calculated one from the Alexandria database"}, "values": {"r²SCAN_gap_without_the_coupling_eV": 3.14, "r²SCAN_gap_with_the_coupling_eV": 3.07, "valence_top_at": "near k = (0.01, 0.01, 0)", "conduction_bottom_at": "Γ", "valence_split_off_energy_eV": 0.4, "valence_spin_splitting_meV": 6, "valence_spin_splitting_coefficient_α_eV_Å": 0.19, "conduction_spin_splitting_meV": 0, "conduction_spin_splitting_coefficient_α_eV_Å": "under 0.05"}, "ground_state": {"method": "r²SCAN", "program": "dft", "energy_above_hull_meV_per_atom": 0, "magnetic_order": "none"}, "notes_on_the_results": {"notes": ["Without the coupling, the valence edge at Γ has three levels within 291 meV. With it, the second pair of levels there lies 232 meV lower than the first, and the third 565 meV lower. That fits one threefold level which the crystal field has split, with a split-off energy of 396 meV, though the levels' orbitals weren't examined.", "Without the coupling, the conduction edge isn't a threefold level that lies clear of the other bands, so it gets no split-off energy.", "Spins at the valence edge: the band's two branches lie 5.9 meV apart. The edge lies 0.016 Å⁻¹ from Γ, where time reversal makes them meet, and 1.4 meV higher than the band there. Near Γ they part by 2αk, with a linear coefficient α of 0.19 eV Å across [0 0 1] and next to nothing along it. The spins turn the opposite way to k as k goes round the point, in Dresselhaus's pattern. Their component along any one axis makes up at most 50% of their squared length, with each direction of k weighted by its splitting squared. Rashba's pattern makes up 0% of the spins' squared length, with the same weights.", "Spins at the conduction edge: the band's two branches lie within 1 meV of each other. Near Γ they have no splitting that is linear in k, or one with a coefficient under 0.05 eV Å."]}, "run_times": {"this_property": ["r²SCAN+SOC single point with band energies (8 atoms, 4×4×4 k-mesh, with a search for the band edges over many further k-points): 20 s on 16 vCPUs (Intel Xeon)."]}}